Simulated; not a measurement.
{"fragment": "Al(acac)(CH3)", "formula": "AlC6H10O2", "abbreviations": {"acac": "acetylacetonate, C5H7O2"}, "face": "Mo(110)", "about": "Part of a network of reactions for the thermal atomic layer deposition of Mo on itself. The slab was cut from the crystal at rev-vdW-DF2's lattice (a = 3.149 Å), and is 6.7 Å thick, with its lowest 50% of atoms held. In rev-vdW-DF2's tests of this slab with Cl, CO and an adatom, a finer k-mesh than the energies' moved an energy of adsorption by up to 0.03 eV (1.5%), a wider cell (where the site was the same) by 0.02 eV (0.8%), and more held layers by 0.02 eV (0.9%), where the percentages are of those energies' mean size. ", "method": "Plane-wave PAW DFT. rev-vdW-DF2 made the structures and vibrations, from starts that learned potentials proposed, and r²SCAN+rVV10, optB88-vdW and RPBE are single points on those structures. optB88-vdW is close kin to rev-vdW-DF2, so their agreement shows little, and RPBE has no dispersion, so it binds large fragments too weakly. A star marks what is adsorbed. Each fragment is alone in its cell on a clean face, where a film that grows is crowded and rough. Energies are electronic, with no zero-point energy unless they say so. The slab is Mo64, with its lowest 32 atoms held, in a cell of 1.12 nm² by 25 Å, with a dipole correction. Its k-mesh is 2×2 shifted for structures and 3×3 for energies, which are extrapolated from a Gaussian smearing of 0.2 eV. Each energy had a search for lower electronic states. rev-vdW-DF2's also tested for a magnet, and the other methods have spin only where it found one. Free molecules and solids were relaxed in rev-vdW-DF2 too, in cells and meshes of their own, and each method has one cutoff for them and the slab. Atoms count as bonded within 1.22 times the sum of their covalent radii plus 0.1 Å, and hollows of different stacking aren't told apart. Wavenumbers are with the slab held still, so by the reduced mass the stretch of a bond to one of its atoms is too low, by up to about half where that atom is much the lighter.", "search": "The learned potential PET-MAD relaxed 112 starts, which were made by docking it at random sites. It then tried 96 changes to the lowest. Another learned potential relaxed 144 more starts. DFT relaxed 5 of the proposed structures.", "known_errors": ["Against 9 binding energies of H, O and small molecules on Ru, Rh and Ir, derived from measurements, the mean absolute error was 0.33 eV (29% of the mean size) in rev-vdW-DF2, 0.49 (43%) in r²SCAN+rVV10, 0.33 (29%) in optB88-vdW and 0.29 (25%) in RPBE. In rev-vdW-DF2, all of them were too strong. RPBE's error is mostly that of NH₃ and two alkanes, which it binds too weakly or not at all. In rev-vdW-DF2, 7 differences between them of over 0.2 eV (0.61 on average) were 25% off, and 100% had the right sign. So rev-vdW-DF2 missed our pass mark (0.2 eV and 25%, with differences under 50% off and 85% right in sign). Trends between faces are barely tested. No measured case had a halogen, a precursor or a large ligand, or was on Mo or a compound.", "In all 26 whole reactions that were checked against tabulated enthalpies (of metal halides, carbonyls and RuO₄), all four methods put the way from the gaseous precursor to the film too far uphill, by a mean 1.6 to 1.9 eV a molecule (47% to 57% of the mean size). Their spread doesn't show this error, and how it's shared among the steps is unknown.", "A random 75 early fragments were searched again, about three times as hard and from another seed. In rev-vdW-DF2 that found a state over 0.1 eV lower (3% of a mean formation energy) in 6 of them, by at most 0.8 eV. The larger ones among them had had about 50 to 65 starts on PET-MAD, where later ones have 112."], "first_starts_that_became_something_else_on_PET-MAD": {"Al(CH3C(O)CC(CH3)O)(CH3)* + H*": 8, "Al(acac)* + CH3*": 7, "Al(CH3C(O)CHC(CH2)O)(CH3)* + H*": 2, "AlH(CH3C(O)CC(CH3)O)(CH3)*": 1}, "formation_energy_eV": {"reaction": "Al(solid) + 6 CH4(g) + 2 H2O(g) → Al(acac)(CH3)* + 9 H2(g)", "rev-vdW-DF2": 1.21, "r²SCAN+rVV10": 1.51, "optB88-vdW": 1.04, "RPBE": 4.36, "range": "3.32 eV, 164% of their mean size (0.47 eV without RPBE)", "signs": "agree"}, "in_rev-vdW-DF2": {"bonded": "Al to 3 Mo; H to 1 Mo (×2); C to 2 Mo; O to 1 Mo (×2); C to 1 Mo (×2); C to 3 Mo", "bonds_to_the_slab_Å": {"Al1–Mo(s)": [2.82, 2.84, 2.85], "H7–Mo(s)": [2.17], "C10–Mo(s)": [2.47, 2.68], "O11–Mo(s)": [2.14], "C12–Mo(s)": [2.26], "C14–Mo(s)": [2.45, 2.64, 2.69], "C15–Mo(s)": [2.56], "H17–Mo(s)": [2.03], "O19–Mo(s)": [2.16]}, "own_bonds_Å": {"Al1–C2": 1.96, "C6–C10": 1.5, "Al1–O11": 1.87, "C10–O11": 1.4, "C10–C12": 1.43, "C12–C14": 1.46, "C14–C15": 1.51, "C15–H17": 1.16, "Al1–O19": 1.86, "C14–O19": 1.41}, "bader_charge_e": -0.87, "bader_charges_e": {"Al1": 1.89, "C2": -0.7, "C6": -0.01, "C10": 0.33, "O11": -1.27, "C12": -0.17, "C14": 0.27, "C15": -0.04, "O19": -1.27}, "work_function_eV": {"clean": 4.84, "with_it": 4.01}, "d_band_centre_of_the_bonded_atoms_when_clean_eV": -0.21, "largest_move_of_a_slab_atom_Å": 0.12, "wavenumbers_cm-1": "64 82 84 93 118 130 184 202 212 236 258 267 284 287 308 351 367 399 450 465 544 552 622 639 654 660 681 818 829 921 964 997 1036 1050 1147 1160 1174 1234 1294 1326 1366 1378 1392 1402 1409 1482 1526 2244 2534 2929 2931 2963 3008 3019 3036 3038 3070", "poses_and_their_eV_above_it_on_the_structures_mesh": [["Al to 3 Mo; H to 1 Mo (×2); C to 2 Mo; O to 1 Mo (×2); C to 1 Mo (×2); C to 3 Mo", 0.0], ["Al to 3 Mo; C to 1 Mo (×2); O to 1 Mo (×2); C to 2 Mo", 0.13], ["Al to 3 Mo; H to 1 Mo (×2); C to 2 Mo (×2); O to 1 Mo (×2); C to 1 Mo", 0.27]], "structure_Å": "Al1 0.00 0.00 2.33; C2 -0.01 0.92 4.06; H3 -0.87 1.59 4.13; H4 0.90 1.52 4.19; H5 -0.06 0.19 4.88; C6 -2.67 -3.18 2.75; H7 -3.59 -3.05 2.10; H8 -2.55 -4.25 2.99; H9 -2.95 -2.63 3.66; C10 -1.41 -2.59 2.17; O11 -1.43 -1.20 2.18; C12 -0.18 -3.30 2.34; H13 -0.22 -4.26 2.86; C14 1.13 -2.73 2.07; C15 2.31 -3.49 2.63; H16 2.89 -2.82 3.29; H17 3.12 -3.86 1.89; H18 2.00 -4.40 3.16; O19 1.29 -1.34 2.20; Mo(s) -1.44 -0.95 0.05; Mo(s) 1.43 -0.94 0.08; Mo(s) 0.47 1.60 0.03; Mo(s) -3.17 -3.55 0.04; Mo(s) -0.45 -3.56 0.12; Mo(s) 2.29 -3.55 0.07"}, "run_times": ["a search for a fragment's poses with the learned potential PET-MAD (83 atoms): 507 s on 16 vCPUs (AMD EPYC).", "relaxations with a learned potential, and not DFT (83 atoms): 45 s on one shared H100.", "rev-vdW-DF2 relaxation of a slab, 6 runs (64 to 83 atoms): 29 to 414 s each on 16 vCPUs (AMD EPYC, Intel Xeon).", "rev-vdW-DF2 single point on a slab, with a search for lower electronic states, 3 runs (64 to 83 atoms): 20 to 336 s each on 16 vCPUs (AMD EPYC).", "r²SCAN+rVV10 single point on a slab, with a search for lower electronic states, 2 runs (64 to 83 atoms): 166 to 254 s each on 16 vCPUs (AMD EPYC, Intel Xeon).", "optB88-vdW single point on a slab, with a search for lower electronic states, 2 runs (64 to 83 atoms): 41 to 62 s each on 16 vCPUs (AMD EPYC).", "RPBE single point on a slab, with a search for lower electronic states, 2 runs (64 to 83 atoms): 45 to 46 s each on 16 vCPUs (AMD EPYC).", "rev-vdW-DF2 force constants of an adsorbate by finite differences in the DFT code, 4 runs (83 atoms): 423 to 1,459 s each on 16 vCPUs (AMD EPYC, Intel Xeon)."]}